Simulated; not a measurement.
{"formula": "Lu2(CN2)3", "space_group": "R-3c", "property": "band gap under pressure", "method": {"name": "r²SCAN, from cells of slightly less and more volume with the shape and atoms relaxed, at 0 K", "program": "dft", "known_error": "In our tests of r²SCAN on nine mostly stiff crystals without moments, the gap's dE/d ln V was on average 1.0 eV from the measured one and its dE/dP 7 meV per GPa, though a soft crystal's error per GPa can be many times that."}, "notes": ["The remaining notes are on the crystal's structure and ground state.", "The gap in r²SCAN is typically 20 to 30% too narrow, by our tests."], "caution": "Some of these results are doubtful; see the notes after them.", "values": {"gap_slope_with_pressure_meV_per_GPa": -5.9, "gap_slope_with_log_volume_eV": 0.41, "least_direct_gap_slope_with_log_volume_eV": 0.76, "hydrostatic_bulk_modulus_GPa": 69.7}, "structure": {"cell": {"a": 6.269, "c": 29.46}, "sites": [["Lu", "12c", 0, 0, 0.1641], ["C", "18e", 0.2965, 0, 0.25], ["N", "36f", 0.0042, 0.4099, 0.9559]], "relaxed_in": "r²SCAN", "starting_structure": "a measured one from the Crystallography Open Database"}, "ground_state": {"method": "r²SCAN", "program": "dft", "energy_above_hull_meV_per_atom": 0, "band_gap_eV": 4.51, "magnetic_order": "none"}, "notes_on_the_results": {"notes": ["With 2% less and more volume (steps of 0.02 in ln V), and the shape and atoms relaxed, the pressure changes by +1.41 and −1.38 GPa, which is a bulk modulus of 69.7 GPa. Each 1% of volume changes a by 0.51% and c by −0.03%.", "The r²SCAN gap changes by −10 meV when squeezed and by +6 meV when stretched, so dE/d ln V is 0.41 eV and dE/dP is −5.9 meV per GPa.", "The least direct gap changes by −17 meV when squeezed and by +14 meV when stretched, so its dE/d ln V is 0.76 eV and its dE/dP is −10.9 meV per GPa.", "A slope of under 1 eV in the volume is within the method's error, so even its sign is unsure."]}, "run_times": {"this_property": ["r²SCAN relaxation in a fixed cell, 5 runs (22 atoms, 108 k-points): from 10 s (1 step) to 15 s (4 steps) on 16 vCPUs (AMD EPYC), summing to 62 s.", "r²SCAN single point with band energies, 3 runs (22 atoms, 32 k-points, bands at 24 k-points): 17 to 18 s each on 4 vCPUs (AMD EPYC), summing to 52 s.", "Together these used 20 vCPU-minutes."]}}